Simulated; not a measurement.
{"formula": "YCo2In", "space_group": "Pmma", "property": "vacancy", "of": {"defect": "Y vacancy", "charge": 0}, "method": {"name": "r²SCAN supercell, relaxed in a fixed cell", "program": "dft", "known_error": "In 25 pure metals the vacancy's energy was 0.3 eV from the measured one on average and up to 1.1 eV off; no alloy or metallic compound was checked, and of magnetic compounds only two oxides, whose O vacancies were 0.3 and 0.9 eV too high."}, "notes": ["It is in an antiferromagnetic supercell of 64 atoms that repeats every 9.4 Å.", "In the compound the chemical potential of Y is at most its element's, and wherever it is lower, the vacancy costs less by as much.", "The remaining notes are on the crystal's structure and ground state.", "r²SCAN puts the magnetic metals Cr, Fe and Co too low in energy beside many of their compounds, so one that has been made can seem unstable, most of all where that element is among its competing phases.", "r²SCAN can give a metal moments that are too large, or that the real one lacks, and can choose the wrong order."], "caution": "The crystal's structure or ground state is in some doubt; see the notes after the results.", "structure": {"cell": {"a": 4.982, "b": 4, "c": 7.289}, "sites": [["Y", "2e", 0.25, 0, 0.2917], ["Co", "2b", 0, 0.5, 0], ["Co", "2e", 0.25, 0, 0.9179], ["In", "2f", 0.25, 0.5, 0.6494]], "relaxed_in": "r²SCAN", "starting_structure": "a calculated one from the Materials Project"}, "values": {"formation_energy_with_its_atom_put_in_its_element_eV": 2.55, "the_same_with_no_atom_moved_eV": 2.86, "element_as": "hcp Y (space group P6_3/mmc, ferromagnetic in r²SCAN, unlike the real metal; the moments lower that metal by about 40 meV per Y atom)", "change_of_net_moment_muB": 0.5}, "ground_state": {"method": "r²SCAN", "program": "dft", "energy_above_hull_meV_per_atom": 23, "magnetic_order": "antiferromagnetic", "kind_of_order_is_decided_in_this_method": false}, "notes_on_the_results": {"notes": ["Relaxing moves the nearest atoms: 7 Co by between 0.13 Å inwards and 0.03 Å outwards; 4 In by 0.18 Å inwards.", "A learned potential (PET-OMat) gave DFT its first guess, and found no other low minimum by pushing the atoms around this vacancy.", "The remaining notes are on the crystal's structure and ground state.", "The magnetic order is undecided, since the lowest states are too close to rank with confidence."]}, "run_times": {"this_property": ["The learned potential PET-OMat, relaxations of a supercell with a vacancy (63 atoms, 1 defect position): 24 s on 16 vCPUs (Intel Xeon).", "r²SCAN relaxation in a fixed cell, 2 runs (18 k-points, spin-polarised): 2.2 min (64 atoms, 4 steps) and 2.8 min (63 atoms, 5 steps) on 16 vCPUs (AMD EPYC).", "r²SCAN single point, 3 runs (spin-polarised): from 29 s (16 atoms, 480 k-points) to 5.6 min (63 atoms, 120 k-points) on 16 vCPUs (AMD EPYC), summing to 7.5 min.", "r²SCAN single point (16 atoms, 72 k-points, spin-polarised): 31 s on 4 vCPUs (AMD EPYC).", "Together these used 3.5 vCPU-hours.", "Its runs, timed or not, include those on the perfect crystal, but not any shared ones behind its element's energy."]}}